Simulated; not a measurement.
{"property": "formation energy and charge levels of a defect in a 2D semiconductor or insulator", "host": "monolayer MoS₂ (2H) under 2% biaxial compression", "formula": "MoS2", "defect": "an adatom of Bi", "symbol": "Bi_ad", "series": ["Adatoms on monolayer MoS₂ under 2% biaxial compression, with what is put in changing", "Bi_ad in monolayer MoS₂, with the biaxial strain changing"], "method": "Plane-wave PAW DFT in our DFT code, on a free-standing monolayer that repeats only in its plane, with no symmetry and no vibrations. r²SCAN+rVV10 made 107 rough relaxations in a cell of 48 sites at one k-point, from different sites, remade bonds, random moves and net spins, and from the lowest neutral shapes among 120 relaxations in a learned potential. The search had no starts from the learned potential PET-MAD. In 3,051 other cases its starts gave a neutral form over 0.1 eV (4% of a typical gap) below the other first starts' in 1.0%, and such a form of another defect in 2.4%. That test covered only neutral states. r²SCAN+rVV10 relaxed the lowest few at each charge in the main cell of 108 sites at Γ, and HSE06, which has no dispersion here, relaxed the lowest few of those, and each charge's shape at the next. r²SCAN+rVV10 also tried HSE06's lowest. rev-vdW-DF2 relaxed only r²SCAN+rVV10's lowest, or failing that HSE06's. Each of these three functionals has its own lattice, which is strained and held. Forces were brought under 0.025 eV/Å. The charges from −2 to +2 were tried. The screened hybrid is a single point on HSE06's structure. It is r²SCAN with a share of exact exchange that follows the sheet's calculated screening, from 6% at short range to 100% at long range. Spin–orbit coupling is only in the values that name it, which are single points with any moment along the normal. Each listed charge's lowest state in the main cell was tested by our DFT code's search for lower electronic states. A charged cell is corrected to a lone defect by our own form of the dielectric-slab correction (after Komsa and others, Phys. Rev. X 4, 031044), with r²SCAN+rVV10's static polarisabilities and the far atoms' potentials.", "lab_check_and_known_error": "This kind missed its lab check for levels, sites and ionisation energies, and passed it for the type of doping. The levels were measured by tunnelling in Mo and W dichalcogenides on substrates, while these sheets are free, and are themselves uncertain by 0.1 to 0.35 eV. With spin–orbit shifts added, HSE06's one-electron levels missed 21 measured depths by 0.30 eV on average (14% of the gap, against a mark of 10%), mostly by being shallower, and ordered 87% of clearly different pairs rightly. Its charge transition levels missed 12 by 0.29 eV (15%), the screened hybrid's by 0.27 (14%), and both ordered only 55% rightly. HSE06 had the measured type of doping in 24 of 26 cases, and the site, shape or spin in 10 of 14, some of them measured on thicker crystals, and two hosts' ionisation energies missed by 3% on average. Before doubtful measurements were set aside those were 25 of 29, 10 of 15 and, for three hosts, 6%. No formation energy was checked against a measurement. In r²SCAN+rVV10, and mostly in Mo and W dichalcogenides, a cell about twice as large moved formation energies and levels by 0.02 eV on average (under 1% of the mean energy or gap), though a shallow carrier's can move by 0.2. In that functional VASP repeated 49 formation energies to 0.02 eV on average (0.7% of their mean size), and 99 levels to under 0.01 eV (0.3% of the gap). In 59 cases from across this kind, a search with three times the starts found an HSE06 state that was over 0.1 eV lower (4% of a typical gap) at 10 of 195 charges, by up to 0.85 eV, though at none in a Mo or W dichalcogenide.", "definitions": "A defect counts as named while its guests stay near their sites and no other atom leaves its own by most of a bond. Other defects of the same atoms, such as swaps, weren't searched in full. Charge transition levels are thermodynamic, between the lowest shapes and spins found at each charge, and include the weakly screened energy of charging a sheet in vacuum. Of the band gaps, only the screened hybrid's and G₀W₀'s have that energy too, so a level just beyond another method's edge (a negative depth) can be inside a free sheet's gap. The screened hybrid's depths can be a few tenths of an eV too large, as its gap is mostly wider than G₀W₀'s and lacks spin–orbit coupling. A substrate or a dielectric would narrow the gap, and make donors and acceptors shallower. A carrier spreads over the cell if its mean weight on the outer half of the atoms is over 60% of that on all. A charge that is only such a carrier isn't counted, and a method that doesn't hold a charge has no value for its levels. A defect that is positive at mid-gap acts as a donor, and one that is negative as an acceptor, while a neutral one may still be a deep trap. There two charges are given where a level lies within 0.1 eV, and a neutral defect's spread carrier counts as given up. The screening length is 2π times the in-plane polarisability. One-electron levels are Kohn–Sham eigenvalues above that method's valence band, aligned by the far atoms with no charge correction. They're among the ten bands on either side of the last filled one, less those that spread over the cell. Without spin or spin–orbit coupling each holds two electrons. HSE06's solid reservoirs have r²SCAN+rVV10's cells, which are scaled to its own minimum unless they hold layers, chains or molecules. In a limit that is rich in one of the host's elements, the monolayer sets the other's, and no further compound is considered. A method in which the monolayer is unstable against its elements has no such limits. Heights count from the bent sheet, and nearest atoms are in Å from the defect's middle, with z along the normal. Moments are Hirshfeld's. A small v is a vacancy.", "notes": ["Bi_ad(+1) ended with other moments in r²SCAN+rVV10 with spin–orbit coupling than it started with.", "Bi_ad(0) is counted, in r²SCAN+rVV10 and the runs that start from it, with another shape. There: One Bi lies 2.98 Å beyond the sheet's outer plane of atoms, in a hollow, with 3 S at 3.46 and 3.48 (×2) Å. No covalent bond's length joins the Bi to the sheet.", "At the charge +2, HSE06 didn't hold a further hole at the defect.", "At the charge -2, r²SCAN+rVV10 didn't hold a further electron at the defect.", "In the screened hybrid the charge -1 is stable over less than 0.15 eV, which is within the method's error."], "host_values": {"lattice_constants_Å": {"HSE06": [3.087], "r²SCAN+rVV10": [3.109], "rev-vdW-DF2": [3.107]}, "bonds_in_HSE06_Å": {"Mo–S": [2.37]}, "band_gap_eV": {"HSE06": 2.5, "screened hybrid": 3.01, "r²SCAN+rVV10": 2.03, "rev-vdW-DF2": 1.81, "r²SCAN+rVV10 with spin–orbit coupling": 1.92}, "valence_band_from_the_vacuum_eV": {"HSE06": -6.28, "screened hybrid": -6.58, "r²SCAN+rVV10": -6.1, "rev-vdW-DF2": -6.07, "r²SCAN+rVV10 with spin–orbit coupling": -6.03}, "static_screening_length_in_r²SCAN+rVV10_Å": 41.1, "formation_energy_eV_per_formula_unit": {"HSE06": -2.88, "r²SCAN+rVV10": -2.73, "rev-vdW-DF2": -2.64}}, "formation_energy_when_neutral_eV": {"caution": "Some of these results are doubtful; see the notes after them.", "from solid Bi (R-3m)": {"HSE06": 2.25, "r²SCAN+rVV10": 2.23, "rev-vdW-DF2": 2.37}, "notes_on_the_results": {"caution": ["At the charge 0, r²SCAN+rVV10 has another shape or spin than HSE06, and rev-vdW-DF2 starts from that."]}}, "energy_released_as_the_free_neutral_atom_joins_the_sheet_eV": {"HSE06": 0.05, "r²SCAN+rVV10": 0.32, "rev-vdW-DF2": 0.41}, "charge_with_the_Fermi_level_at_mid_gap": {"HSE06": "0", "screened hybrid": "0", "r²SCAN+rVV10": "0", "rev-vdW-DF2": "0"}, "charges_stable_within_the_gap": {"HSE06": [1, 0], "screened hybrid": [1, 0, -1]}, "charge_transition_levels": [{"transition": "(+1/0)", "caution": "Some of these results are doubtful; see the notes after them.", "from_the_vacuum_eV": {"HSE06": -5.51, "screened hybrid": -5.55, "r²SCAN+rVV10": -5.51, "rev-vdW-DF2": -5.53, "r²SCAN+rVV10 with spin–orbit coupling": -5.51}, "above_the_valence_band_eV": {"HSE06": 0.77, "screened hybrid": 1.03, "r²SCAN+rVV10": 0.59, "rev-vdW-DF2": 0.54, "r²SCAN+rVV10 with spin–orbit coupling": 0.52}, "below_the_conduction_band_eV": {"HSE06": 1.73, "screened hybrid": 1.99, "r²SCAN+rVV10": 1.43, "rev-vdW-DF2": 1.27, "r²SCAN+rVV10 with spin–orbit coupling": 1.4}, "notes_on_the_results": {"caution": ["At the charge 0, r²SCAN+rVV10 has another shape or spin than HSE06, and rev-vdW-DF2 starts from that."]}}, {"transition": "(0/-1)", "caution": "Some of these results are doubtful; see the notes after them.", "from_the_vacuum_eV": {"HSE06": -3.65, "screened hybrid": -3.7, "r²SCAN+rVV10": -3.88, "rev-vdW-DF2": -4.38, "r²SCAN+rVV10 with spin–orbit coupling": -3.88}, "above_the_valence_band_eV": {"HSE06": 2.64, "screened hybrid": 2.87, "r²SCAN+rVV10": 2.22, "rev-vdW-DF2": 1.68, "r²SCAN+rVV10 with spin–orbit coupling": 2.15}, "below_the_conduction_band_eV": {"HSE06": -0.14, "screened hybrid": 0.14, "r²SCAN+rVV10": -0.19, "rev-vdW-DF2": 0.13, "r²SCAN+rVV10 with spin–orbit coupling": -0.23}, "notes_on_the_results": {"caution": ["At the charge 0, r²SCAN+rVV10 has another shape or spin than HSE06, and rev-vdW-DF2 starts from that."]}}], "agreement_of_the_methods": "HSE06, r²SCAN+rVV10 and rev-vdW-DF2 agree on the sign of the formation energy from the elements, and span 0.14 eV, or 6% of the largest. HSE06, screened hybrid, r²SCAN+rVV10 and rev-vdW-DF2 agree on its charge at mid-gap. From the vacuum, the 4 functionals' (+1/0) levels span 0.04 eV, or 2% of HSE06's gap. From the vacuum, the 4 functionals' (0/-1) levels span 0.73 eV, or 29% of HSE06's gap.", "states": [{"charge": 1, "method": "HSE06", "net_spin_μB": 2, "structure": "One Bi lies 2.55 Å beyond the sheet's outer plane of atoms, in line with a site of S along the normal, with 1 S at 2.59 Å.", "largest_moments_μB": ["Bi 1.76"], "Bader_charges_e": ["Bi +0.68"], "one_electron_levels_in_the_gap_eV": {"HSE06": ["1.79: up, empty, 40% on Bi, 33% on S, 27% on Mo", "1.50 (×2): down, empty, 67% on Bi, 19% on S, 14% on Mo", "2.11: down, empty, 38% on S, 36% on Mo, 27% on Bi"], "r²SCAN+rVV10 with spin–orbit coupling": ["0.66 (×2): empty", "1.61 (×2): empty"]}, "charge_correction_eV": 1.03, "nearest_atoms": ["Bi 0.00 0.00 4.14", "S 0.00 0.00 1.55", "S -1.55 2.69 1.59", "S -3.10 0.00 1.59", "S 1.55 2.69 1.59", "S -1.55 -2.69 1.59", "S 1.56 -2.69 1.59", "S 3.11 0.00 1.58"]}, {"charge": 0, "method": "HSE06", "net_spin_μB": 3, "structure": "One Bi lies 3.40 Å beyond the sheet's outer plane of atoms, in a hollow, with 3 S at 3.84 Å. No covalent bond's length joins the Bi to the sheet.", "largest_moments_μB": ["Bi 2.77"], "Bader_charges_e": ["Bi +0.08"], "one_electron_levels_in_the_gap_eV": {"HSE06": ["0.42 (×2): up, filled, 93% on Bi, 5% on S", "0.64: up, filled, 78% on Bi, 14% on S, 8% on Mo"], "r²SCAN+rVV10 with spin–orbit coupling": ["0.43: filled", "1.18: filled"]}, "nearest_atoms": ["Bi 0.00 0.00 4.98", "S 1.54 0.89 1.57", "S -1.55 0.89 1.57", "S 0.00 -1.79 1.57", "S 0.00 3.56 1.57", "S 3.09 -1.79 1.57", "S -3.09 -1.79 1.57"], "next_states_found": [{"higher_by_eV": {"HSE06": 0.27}, "net_spin_μB": 1, "structure": "One Bi lies 2.51 Å beyond the sheet's outer plane of atoms, in line with a site of S along the normal, with 1 S at 2.52 Å."}]}, {"charge": -1, "method": "HSE06", "net_spin_μB": 0, "structure": "One Bi lies 2.45 Å beyond the sheet's outer plane of atoms, in line with a site of S along the normal, with 1 S at 2.43 Å.", "Bader_charges_e": ["Bi +0.05"], "one_electron_levels_in_the_gap_eV": {"HSE06": ["1.63 (×2): filled, 57% on Bi, 23% on S, 19% on Mo"], "r²SCAN+rVV10 with spin–orbit coupling": ["0.67 (×2): filled", "1.60 (×2): filled"]}, "charge_correction_eV": 0.87, "nearest_atoms": ["Bi 0.00 0.00 4.00", "S 0.01 0.00 1.58", "S -3.06 0.01 1.56", "S -1.52 -2.66 1.57", "S -1.53 2.66 1.56", "S 1.54 -2.66 1.56", "S 1.55 2.66 1.56", "S 3.08 0.01 1.56"], "next_states_found": [{"higher_by_eV": {"HSE06": 0.07}, "net_spin_μB": 2, "structure": "One Bi lies 2.78 Å beyond the sheet's outer plane of atoms, in a hollow, with 3 S at 3.26 Å."}]}], "lowest_neutral_shapes_of_the_search": [{"method": "r²SCAN+rVV10, roughly, in the small cell", "above_the_lowest_eV": 0.0, "net_spin_μB": 3, "structure": "One Bi lies 2.96 Å beyond the sheet's outer plane of atoms, in a hollow, with 3 S at 3.45 (×2) and 3.47 Å. No covalent bond's length joins the Bi to the sheet."}, {"method": "r²SCAN+rVV10, roughly, in the small cell", "above_the_lowest_eV": 0.19, "net_spin_μB": 1, "structure": "One Bi lies 2.50 Å beyond the sheet's outer plane of atoms, in line with a site of S along the normal, with 1 S at 2.51 Å."}, {"method": "r²SCAN+rVV10, roughly, in the small cell", "above_the_lowest_eV": 0.41, "net_spin_μB": 1, "structure": "One Bi lies 2.66 Å beyond the sheet's outer plane of atoms, in a hollow, with 3 S at 3.16, 3.18 and 3.24 Å."}], "run_times": ["r²SCAN+rVV10 single point in our DFT code (48 atoms): 12 s on 4 vCPUs (AMD EPYC).", "r²SCAN+rVV10 rough relaxations of the search, up to eight in turn, in our DFT code, 21 runs (49 atoms): 75 to 10,169 s each on 4 vCPUs (AMD EPYC 9755).", "relaxations with a learned potential, and not DFT (49 atoms): 6 s on one shared H100.", "r²SCAN+rVV10 single point in our DFT code, 5 runs (108 to 109 atoms): 25 to 138 s each on 16 vCPUs (AMD EPYC, AMD EPYC 9755).", "r²SCAN+rVV10 relaxation in our DFT code, 9 runs (109 atoms): 80 to 306 s each on 16 vCPUs (AMD EPYC 9755, Intel Xeon 6975P-C).", "HSE06 single point in our DFT code (108 atoms): 11 s on one H200.", "HSE06 relaxation in our DFT code, 9 runs (109 atoms): 12 to 30 s each on one H100.", "HSE06 search for a lower electronic state in our DFT code, 4 runs (109 atoms): 23 to 41 s each on one H100.", "r²SCAN+rVV10 search for a lower electronic state in our DFT code, 4 runs (109 atoms): 180 to 485 s each on 16 vCPUs (AMD EPYC 9755, Intel Xeon 6975P-C).", "screened hybrid single point in our DFT code (108 atoms): 22 s on one H200.", "screened hybrid single point with a search for a lower electronic state in our DFT code, 3 runs (109 atoms): 39 to 62 s each on one H100.", "rev-vdW-DF2 single point in our DFT code (108 atoms): 20 s on 16 vCPUs (AMD EPYC).", "rev-vdW-DF2 relaxation with a search for a lower electronic state in our DFT code, 3 runs (109 atoms): 78 to 200 s each on 16 vCPUs (AMD EPYC 9755, Intel Xeon 6975P-C).", "r²SCAN+rVV10 spin–orbit single point in our DFT code (108 atoms): 13 s on one H200.", "r²SCAN+rVV10 spin–orbit single point with a search for a lower electronic state in our DFT code, 3 runs (109 atoms): 21 to 70 s each on one H100."]}